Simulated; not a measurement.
{"formula": "ScCo", "space_group": "Pm-3m", "property": "phonon-limited electrical resistivity", "method": {"name": "An attempt at harmonic phonons and their coupling to the electrons by linear response in r²SCAN, without spin–orbit coupling, and then at the Boltzmann equation, whose result our own script scales to the converged plasma energy", "program": "dft", "known_error": "In our tests it gave 0.35 to 1.6 times the measured resistivities of 37 compounds, and typically 0.85 times."}, "notes": ["The remaining notes are on the crystal's structure and ground state.", "r²SCAN can give a metal moments that are too large, or that the real one lacks, and can choose the wrong order."], "caution": "Some of these results are doubtful; see the notes after them.", "structure": {"cell": {"a": 3.138}, "sites": [["Sc", "1a", 0, 0, 0], ["Co", "1b", 0.5, 0.5, 0.5]], "relaxed_in": "r²SCAN", "starting_structure": "a measured one from the Crystallography Open Database"}, "values": {"resistivity_300K_microohm_cm": null}, "ground_state": {"method": "r²SCAN", "program": "dft", "energy_above_hull_meV_per_atom": 0, "magnetic_order": "antiferromagnetic"}, "notes_on_the_results": {"notes": ["No value is given. The ground state has moments, which a run in PBEsol didn't keep, and this calculation is of the crystal without them.", "The run's numbers follow all the same. They may be far off.", "The DFT code relaxed the crystal again in r²SCAN, where its volume is 3.7% smaller. Linear response gave its harmonic phonons and their coupling to the electrons, on a mesh that stands for a supercell 13 Å wide. The electrons' smearing of 0.4 eV, with which the phonons were calculated, can hide a weak charge-density wave. For the sums over the Fermi surface, the phonons and their coupling were interpolated onto a much denser mesh.", "By the Boltzmann equation, phonons give a perfect crystal 4.21 μΩ cm at 300 K.", "Carriers, in r²SCAN: a plasma energy of 3.47 eV, 0.35 states per eV per atom at the Fermi level, and a root mean square speed of 0.44 × 10⁶ m/s.", "Scattering: λ = 0.04, and λ_tr = 0.05 with each collision counted by how much it turns the current. Half of λ_tr comes from phonons under 21.3 meV. The lifetime, by Drude's formula, is 96.5 fs.", "In μΩ cm, the resistivity is 1207 λ_tr over the square of the plasma energy in eV, times 0.93 for how fully 300 K excites the phonons, and times 0.94 for the rest: the current favours the states that scatter least, and the bands change within kT of the Fermi level. With only the temperature and the phonons' excitation changed, as in Ziman's formula, it rises by 0.379% per K at 300 K, and falls to 0.53 μΩ cm at 77 K, where that formula errs high. Half of the resistivity at 77 K comes from phonons under 17.7 meV.", "The mean free path, weighted by the current, is 53.6 nm. A square wire 8 nm wide along an edge of the cubic cell would have 28.1 μΩ cm, if its walls scatter every electron diffusely. Wires in other directions may differ: in our two tests on cubic metals, they gave up to 7% more in NiAl, and about twice as much in ReO₃.", "By Drude's formula, the resistivity is scaled from the plasma energy on the Fermi surface's mesh to the converged one. The mean free path isn't scaled, and its change with the mesh isn't given. With an eighth of the points on the mesh for the Fermi surface, the resistivity comes out 5% higher, and the wire's differs by 2%. That is usually mostly the coarser mesh's own error, and no error bar. The full mesh's density of states is within 3% of the converged one. The phonons' own mesh wasn't refined. At q = (0.5, 0, 0) and q = (0.5, 0.5, 0) in the reciprocal axes of the cell that is given, where a distortion would double the primitive cell, the phonons are merely interpolated, so an instability there could be missed.", "The remaining notes are on the crystal's structure and ground state.", "In its magnetic order, a distortion strains the crystal by up to 1.5%, which is averaged out in the structure that is given."]}, "run_times": {"this_property": ["r²SCAN single point (2 atoms, 250 k-points): 4 s on 4 vCPUs (AMD EPYC).", "r²SCAN relaxation, 2 runs (2 atoms): 7 s (2,916 k-points, 5 steps) and 7 s (6,750 k-points, 2 steps) on 4 vCPUs (AMD EPYC).", "r²SCAN DFPT electron–phonon coupling with its ground state, Boltzmann resistivity and Eliashberg equations (2 atoms, 1,458 k-points, 54-point q-mesh, 21,296-point fine k- and q-mesh): 5.2 min on 16 vCPUs (AMD EPYC).", "Together these used 84 vCPU-minutes."]}}